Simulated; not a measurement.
{"series": "A free film of a compound in the phase non-polar orthorhombic (Pbcn) with (101) faces, 8 layers of cations thick, at its crystal's own lattice, with 3 × (H2O taken up) on each face of the cell", "what_changes": "the compound", "about": "These values are gathered from the members' own records, and the series may have further members that aren't given here. A pair of members is compared in the methods that have both. The methods disagree on it if two put it in opposite orders, each by more than any stated margin, and it's otherwise too close to tell if one is within that margin. Signs are counted likewise. A percentage is null where the mean size is within the margin. Agreement between methods doesn't show that they're right.", "quantities": [{"quantity": "the mean surface energy of its two faces, against free H2O at 0 K, in J/m²", "methods_and_checks": ["Single points, in VASP unless another code is named, on r²SCAN+rVV10 structures that the learned potential PET-MAD searched, at 0 K with static nuclei. One-shot HSE06 is HSE06's energy and levels on r²SCAN+rVV10's orbitals, without self-consistency. r²SCAN+rVV10's adsorption energies of water, with no vibrations, against 10 heats measured on oxides' powders: 39% off on average (our mark is 25%), and 10 are too large in size; the changes between them are 59% off (mark 50%), and 26 of 33 go the right way. This missed our marks. r²SCAN+rVV10's adsorption energies of water and ammonia, with no vibrations, against 6 from thermal desorption off single faces of TiO2 and MgO: 24% off on average (our mark is 25%), and 5 are too large in size; the changes between them are 40% off (mark 50%), and 6 of 6 go the right way. This met our marks. r²SCAN+rVV10's surface energies with water, against 7 measured on powders: 62% off on average (our mark is 25%), and 0 are too large in size; the changes between them are 92% off (mark 50%), and 13 of 17 go the right way. This missed our marks. A search with twice the effort, from another seed, found a lower form, by over 0.02 J/m², in 3 of 34 films with an ending or moved ions that keep their phase. The largest gain was 0.09 J/m², or 8% of their mean surface energy. The records give the forms so found, but a film with no such start may have missed as much."], "members": [{"member": "HfO2", "note": "The bare film that its change counts from is only metastable, 0.13 J/m² over one that has left the phase, in r²SCAN+rVV10.", "r²SCAN+rVV10": -0.064, "r²SCAN": -0.119, "PBEsol": -0.168, "LDA": -0.408, "one-shot HSE06": -0.043}, {"member": "ZrO2", "note": "ZrO2's free Pbcn crystal isn't quite a minimum in r²SCAN+rVV10. ", "r²SCAN+rVV10": -0.137, "r²SCAN": -0.164, "PBEsol": -0.225, "LDA": -0.489, "one-shot HSE06": -0.017}, {"member": "Hf0.5Zr0.5O2", "note": "The bare film that its change counts from is only metastable, 0.20 J/m² over one that has left the phase, in r²SCAN+rVV10.", "r²SCAN+rVV10": -0.059, "r²SCAN": -0.112, "PBEsol": -0.148, "LDA": -0.377, "one-shot HSE06": -0.036}], "agreement": {"margin": 0.02, "all methods": {"on_each_member's_sign": {"agree": 2, "disagree": 0, "too_close_to_tell": 1}, "on_each_pair's_order": {"agree": 0, "disagree": 1, "too_close_to_tell": 2}}, "r²SCAN against r²SCAN+rVV10": {"on_each_member's_sign": {"agree": 3, "disagree": 0}, "on_each_pair's_order": {"agree": 2, "disagree": 0, "too_close_to_tell": 1}, "mean_difference": -0.045, "mean_absolute_difference_as_percent_of_the_mean_size": 51.9, "mean_absolute_difference_in_changes_between_members_as_percent_of_their_mean_size": 35.9}, "PBEsol against r²SCAN+rVV10": {"on_each_member's_sign": {"agree": 3, "disagree": 0}, "on_each_pair's_order": {"agree": 2, "disagree": 0, "too_close_to_tell": 1}, "mean_difference": -0.0937, "mean_absolute_difference_as_percent_of_the_mean_size": 108.1, "mean_absolute_difference_in_changes_between_members_as_percent_of_their_mean_size": 20.5}, "LDA against r²SCAN+rVV10": {"on_each_member's_sign": {"agree": 3, "disagree": 0}, "on_each_pair's_order": {"agree": 2, "disagree": 0, "too_close_to_tell": 1}, "mean_difference": -0.338, "mean_absolute_difference_as_percent_of_the_mean_size": 390.0, "mean_absolute_difference_in_changes_between_members_as_percent_of_their_mean_size": 43.6}, "one-shot HSE06 against r²SCAN+rVV10": {"on_each_member's_sign": {"agree": 2, "disagree": 0, "too_close_to_tell": 1}, "on_each_pair's_order": {"agree": 0, "disagree": 1, "too_close_to_tell": 2}, "mean_difference": 0.0547, "mean_absolute_difference_as_percent_of_the_mean_size": 63.1, "mean_absolute_difference_in_changes_between_members_as_percent_of_their_mean_size": 126.9}}}, {"quantity": "the film's energy over the compound's usual crystal, against free H2O at 0 K, in meV per cation", "methods_and_checks": ["Single points, in VASP unless another code is named, on r²SCAN+rVV10 structures that the learned potential PET-MAD searched, at 0 K with static nuclei. One-shot HSE06 is HSE06's energy and levels on r²SCAN+rVV10's orbitals, without self-consistency. r²SCAN+rVV10's adsorption energies of water, with no vibrations, against 10 heats measured on oxides' powders: 39% off on average (our mark is 25%), and 10 are too large in size; the changes between them are 59% off (mark 50%), and 26 of 33 go the right way. This missed our marks. r²SCAN+rVV10's adsorption energies of water and ammonia, with no vibrations, against 6 from thermal desorption off single faces of TiO2 and MgO: 24% off on average (our mark is 25%), and 5 are too large in size; the changes between them are 40% off (mark 50%), and 6 of 6 go the right way. This met our marks. r²SCAN+rVV10's surface energies with water, against 7 measured on powders: 62% off on average (our mark is 25%), and 0 are too large in size; the changes between them are 92% off (mark 50%), and 13 of 17 go the right way. This missed our marks. A search with twice the effort, from another seed, found a lower form, by over 0.02 J/m², in 3 of 34 films with an ending or moved ions that keep their phase. The largest gain was 0.09 J/m², or 8% of their mean surface energy. The records give the forms so found, but a film with no such start may have missed as much."], "members": [{"member": "HfO2", "note": "The bare film that its change counts from is only metastable, 0.13 J/m² over one that has left the phase, in r²SCAN+rVV10.", "r²SCAN+rVV10": 100.0, "r²SCAN": 54.8, "PBEsol": 79.7, "LDA": 54.9, "one-shot HSE06": 51.6}, {"member": "ZrO2", "note": "ZrO2's free Pbcn crystal isn't quite a minimum in r²SCAN+rVV10. ", "r²SCAN+rVV10": 99.2, "r²SCAN": 73.9, "PBEsol": 88.5, "LDA": 43.4, "one-shot HSE06": 103.1}, {"member": "Hf0.5Zr0.5O2", "note": "The bare film that its change counts from is only metastable, 0.20 J/m² over one that has left the phase, in r²SCAN+rVV10.", "r²SCAN+rVV10": 113.0, "r²SCAN": 71.5, "PBEsol": 98.9, "LDA": 74.0, "one-shot HSE06": 70.8}], "agreement": {"margin": 3.0, "all methods": {"on_each_member's_sign": {"agree": 3, "disagree": 0}, "on_each_pair's_order": {"agree": 1, "disagree": 2}}, "r²SCAN against r²SCAN+rVV10": {"on_each_member's_sign": {"agree": 3, "disagree": 0}, "on_each_pair's_order": {"agree": 1, "disagree": 0, "too_close_to_tell": 2}, "mean_difference": -37.3, "mean_absolute_difference_as_percent_of_the_mean_size": 35.9, "mean_absolute_difference_in_changes_between_members_as_percent_of_their_mean_size": 144.2}, "PBEsol against r²SCAN+rVV10": {"on_each_member's_sign": {"agree": 3, "disagree": 0}, "on_each_pair's_order": {"agree": 2, "disagree": 0, "too_close_to_tell": 1}, "mean_difference": -15.0, "mean_absolute_difference_as_percent_of_the_mean_size": 14.4, "mean_absolute_difference_in_changes_between_members_as_percent_of_their_mean_size": 69.6}, "LDA against r²SCAN+rVV10": {"on_each_member's_sign": {"agree": 3, "disagree": 0}, "on_each_pair's_order": {"agree": 2, "disagree": 0, "too_close_to_tell": 1}, "mean_difference": -46.6, "mean_absolute_difference_as_percent_of_the_mean_size": 44.8, "mean_absolute_difference_in_changes_between_members_as_percent_of_their_mean_size": 121.7}, "one-shot HSE06 against r²SCAN+rVV10": {"on_each_member's_sign": {"agree": 3, "disagree": 0}, "on_each_pair's_order": {"agree": 1, "disagree": 1, "too_close_to_tell": 1}, "mean_difference": -28.9, "mean_absolute_difference_as_percent_of_the_mean_size": 30.3, "mean_absolute_difference_in_changes_between_members_as_percent_of_their_mean_size": 379.0}}}, {"quantity": "the film's gap, in eV", "methods_and_checks": ["Single points, in VASP unless another code is named, on r²SCAN+rVV10 structures that the learned potential PET-MAD searched, at 0 K with static nuclei. One-shot HSE06 is HSE06's energy and levels on r²SCAN+rVV10's orbitals, without self-consistency. The crystals' ionisation energies in HSE06, one-shot or self-consistent, against 9 from photoemission on oxides and GaN: 7% off on average (our mark is 10%), and 3 are too large in size; the changes between them are 71% off (mark 50%), and 24 of 27 go the right way. This missed our marks. A search with twice the effort, from another seed, found a lower form, by over 0.02 J/m², in 3 of 34 films with an ending or moved ions that keep their phase. The largest gain was 0.09 J/m², or 8% of their mean surface energy. The records give the forms so found, but a film with no such start may have missed as much. With hydrogen on the faces, the levels depend on which of several nearly tied arrangements is lowest. In 33 of our first 94 watered films with several forms, those within 0.1 eV of each other differed by over 0.5 eV in the vacuum's step, and by up to 1.9 eV, or 30% of an ionisation energy. One-shot gaps are wider than self-consistent ones by 10% in TiO2, 32% in CeO2, and within 5% of them in our other compounds that had both."], "members": [{"member": "HfO2", "note": "The bare film that its change counts from is only metastable, 0.13 J/m² over one that has left the phase, in r²SCAN+rVV10.", "r²SCAN+rVV10": 5.28, "one-shot HSE06": 6.55}, {"member": "ZrO2", "note": "ZrO2's free Pbcn crystal isn't quite a minimum in r²SCAN+rVV10. ", "r²SCAN+rVV10": 4.85, "one-shot HSE06": 6.07}, {"member": "Hf0.5Zr0.5O2", "note": "The bare film that its change counts from is only metastable, 0.20 J/m² over one that has left the phase, in r²SCAN+rVV10.", "r²SCAN+rVV10": 5.01, "one-shot HSE06": 6.27}], "agreement": {"margin": 0.05, "one-shot HSE06 against r²SCAN+rVV10": {"on_each_member's_sign": {"agree": 3, "disagree": 0}, "on_each_pair's_order": {"agree": 3, "disagree": 0}, "mean_difference": 1.25, "mean_absolute_difference_as_percent_of_the_mean_size": 24.8, "mean_absolute_difference_in_changes_between_members_as_percent_of_their_mean_size": 11.6}}}, {"quantity": "the crystal's ionisation energy through the film's faces, as their mean, in eV", "methods_and_checks": ["Single points, in VASP unless another code is named, on r²SCAN+rVV10 structures that the learned potential PET-MAD searched, at 0 K with static nuclei. One-shot HSE06 is HSE06's energy and levels on r²SCAN+rVV10's orbitals, without self-consistency. The crystals' ionisation energies in HSE06, one-shot or self-consistent, against 9 from photoemission on oxides and GaN: 7% off on average (our mark is 10%), and 3 are too large in size; the changes between them are 71% off (mark 50%), and 24 of 27 go the right way. This missed our marks. A search with twice the effort, from another seed, found a lower form, by over 0.02 J/m², in 3 of 34 films with an ending or moved ions that keep their phase. The largest gain was 0.09 J/m², or 8% of their mean surface energy. The records give the forms so found, but a film with no such start may have missed as much. With hydrogen on the faces, the levels depend on which of several nearly tied arrangements is lowest. In 33 of our first 94 watered films with several forms, those within 0.1 eV of each other differed by over 0.5 eV in the vacuum's step, and by up to 1.9 eV, or 30% of an ionisation energy. One-shot gaps are wider than self-consistent ones by 10% in TiO2, 32% in CeO2, and within 5% of them in our other compounds that had both."], "members": [{"member": "HfO2", "note": "The bare film that its change counts from is only metastable, 0.13 J/m² over one that has left the phase, in r²SCAN+rVV10.", "r²SCAN+rVV10": 6.89, "one-shot HSE06": 7.62}, {"member": "ZrO2", "note": "ZrO2's free Pbcn crystal isn't quite a minimum in r²SCAN+rVV10. ", "r²SCAN+rVV10": 6.62, "one-shot HSE06": 7.36}, {"member": "Hf0.5Zr0.5O2", "note": "The bare film that its change counts from is only metastable, 0.20 J/m² over one that has left the phase, in r²SCAN+rVV10.", "r²SCAN+rVV10": 6.34, "one-shot HSE06": 7.1}], "agreement": {"margin": 0.05, "one-shot HSE06 against r²SCAN+rVV10": {"on_each_member's_sign": {"agree": 3, "disagree": 0}, "on_each_pair's_order": {"agree": 3, "disagree": 0}, "mean_difference": 0.743, "mean_absolute_difference_as_percent_of_the_mean_size": 11.2, "mean_absolute_difference_in_changes_between_members_as_percent_of_their_mean_size": 5.5}}}, {"quantity": "the energy of the change from the bare film, against free H2O at 0 K, in eV for each (H2O taken up)", "methods_and_checks": ["Single points, in VASP unless another code is named, on r²SCAN+rVV10 structures that the learned potential PET-MAD searched, at 0 K with static nuclei. One-shot HSE06 is HSE06's energy and levels on r²SCAN+rVV10's orbitals, without self-consistency. r²SCAN+rVV10's adsorption energies of water, with no vibrations, against 10 heats measured on oxides' powders: 39% off on average (our mark is 25%), and 10 are too large in size; the changes between them are 59% off (mark 50%), and 26 of 33 go the right way. This missed our marks. r²SCAN+rVV10's adsorption energies of water and ammonia, with no vibrations, against 6 from thermal desorption off single faces of TiO2 and MgO: 24% off on average (our mark is 25%), and 5 are too large in size; the changes between them are 40% off (mark 50%), and 6 of 6 go the right way. This met our marks. r²SCAN+rVV10's surface energies with water, against 7 measured on powders: 62% off on average (our mark is 25%), and 0 are too large in size; the changes between them are 92% off (mark 50%), and 13 of 17 go the right way. This missed our marks. A search with twice the effort, from another seed, found a lower form, by over 0.02 J/m², in 3 of 34 films with an ending or moved ions that keep their phase. The largest gain was 0.09 J/m², or 8% of their mean surface energy. The records give the forms so found, but a film with no such start may have missed as much."], "members": [{"member": "HfO2", "note": "The bare film that its change counts from is only metastable, 0.13 J/m² over one that has left the phase, in r²SCAN+rVV10.", "r²SCAN+rVV10": -1.695, "r²SCAN": -1.568, "PBEsol": -1.475, "LDA": -1.85, "one-shot HSE06": -1.429}, {"member": "Hf0.5Zr0.5O2", "note": "The bare film that its change counts from is only metastable, 0.20 J/m² over one that has left the phase, in r²SCAN+rVV10.", "r²SCAN+rVV10": -1.558, "r²SCAN": -1.441, "PBEsol": -1.34, "LDA": -1.682, "one-shot HSE06": -1.327}], "agreement": {"margin": 0.03, "all methods": {"on_each_member's_sign": {"agree": 2, "disagree": 0}, "on_each_pair's_order": {"agree": 1, "disagree": 0}}, "r²SCAN against r²SCAN+rVV10": {"on_each_member's_sign": {"agree": 2, "disagree": 0}, "on_each_pair's_order": {"agree": 1, "disagree": 0}, "mean_difference": 0.122, "mean_absolute_difference_as_percent_of_the_mean_size": 7.5, "mean_absolute_difference_in_changes_between_members_as_percent_of_their_mean_size": 7.3}, "PBEsol against r²SCAN+rVV10": {"on_each_member's_sign": {"agree": 2, "disagree": 0}, "on_each_pair's_order": {"agree": 1, "disagree": 0}, "mean_difference": 0.219, "mean_absolute_difference_as_percent_of_the_mean_size": 13.5, "mean_absolute_difference_in_changes_between_members_as_percent_of_their_mean_size": 1.5}, "LDA against r²SCAN+rVV10": {"on_each_member's_sign": {"agree": 2, "disagree": 0}, "on_each_pair's_order": {"agree": 1, "disagree": 0}, "mean_difference": -0.139, "mean_absolute_difference_as_percent_of_the_mean_size": 8.6, "mean_absolute_difference_in_changes_between_members_as_percent_of_their_mean_size": 22.6}, "one-shot HSE06 against r²SCAN+rVV10": {"on_each_member's_sign": {"agree": 2, "disagree": 0}, "on_each_pair's_order": {"agree": 1, "disagree": 0}, "mean_difference": 0.249, "mean_absolute_difference_as_percent_of_the_mean_size": 15.3, "mean_absolute_difference_in_changes_between_members_as_percent_of_their_mean_size": 25.5}}}, {"quantity": "the mean surface stress, in N/m", "methods_and_checks": ["Single points, in VASP unless another code is named, on r²SCAN+rVV10 structures that the learned potential PET-MAD searched, at 0 K with static nuclei. One-shot HSE06 is HSE06's energy and levels on r²SCAN+rVV10's orbitals, without self-consistency. It hasn't been checked against measurements. A search with twice the effort, from another seed, found a lower form, by over 0.02 J/m², in 3 of 34 films with an ending or moved ions that keep their phase. The largest gain was 0.09 J/m², or 8% of their mean surface energy. The records give the forms so found, but a film with no such start may have missed as much."], "members": [{"member": "HfO2", "note": "The bare film that its change counts from is only metastable, 0.13 J/m² over one that has left the phase, in r²SCAN+rVV10.", "r²SCAN+rVV10": -0.19}, {"member": "ZrO2", "note": "ZrO2's free Pbcn crystal isn't quite a minimum in r²SCAN+rVV10. ", "r²SCAN+rVV10": 2.19}, {"member": "Hf0.5Zr0.5O2", "note": "The bare film that its change counts from is only metastable, 0.20 J/m² over one that has left the phase, in r²SCAN+rVV10.", "r²SCAN+rVV10": 0.44}]}]}